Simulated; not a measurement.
{"formula": "Y4Pd3Pt", "space_group": "Pm", "property": "optical response and colour of a metal", "method": {"name": "r²SCAN", "program": "dft", "known_error": "In our tests on 21 metals, its reflectance near 633 nm missed the measured one by 4 percentage points in the median, but by 19 to 28 in copper, TiN and AuAl₂, and in an earlier test by 38 in VN."}, "notes": ["The spectrum is that of independent particles, without local fields or spin–orbit coupling. The free electrons' damping isn't calculated, but taken as 0.1 eV. The transitions between bands are smeared by 0.1 eV, and their lifetimes, which would smooth peaks and dips, are left out.", "A reflectance is a flat surface's at normal incidence, and the colour is that of its mirror reflection in daylight. They and ε are means over polarisations. The film is free-standing and has that mean ε, and the sunlight is AM1.5G. The sphere is far smaller than the wavelength, and a value for a range is a mean over photon energy.", "The lowest plasmon is taken as the first energy at which ε₁ rises through zero with an ε₂ under 2, or under 5 if that zero is sharp. The strongest peak of energy loss can lie far higher. Over 8 eV ε₁ often grazes zero, so the plasmon can be many eV wide, and another zero could have counted. Its energy hasn't been tested against measurement."], "values": {"unscreened_plasma_energy_of_free_electrons_eV": 3.69, "least_unscreened_plasma_energy_over_polarisations_eV": 3.05, "polarisation_of_plasmon_and_onset": "in the direction in which the crystal conducts best", "lowest_plasmon_eV": 11.37, "interband_onset_eV": null, "reflectance_percent": {"450 nm": 45, "550 nm": 47, "633 nm": 51, "650 nm": 51}, "permittivity_at_633_nm": {"ε1": -1.9, "ε2": 14}, "interband_ε2": {"0.5 eV": 45, "0.75 eV": 47, "1 eV": 35, "1.25 eV": 25, "1.5 eV": 18, "2 eV": 14, "3 eV": 9.3, "5 eV": 7.1}, "plasmonic_quality_−ε1/ε2_at_633_nm": 0.13, "colour_CIELAB": {"L*": 75, "a*": 2, "b*": 3, "C*": 3}, "sunlight_absorbed_by_an_opaque_piece_percent": 44, "daylight_through_a_10_nm_film_percent": 33, "width_of_hyperbolic_range_eV": 0.0, "absorption_of_a_small_sphere_in_water_um2_per_um3": {"400 to 700 nm": 21, "700 to 1350 nm": 6.7}, "mean_interband_ε2_from_800_to_2500_nm": 34}, "structure": {"cell": {"a": 5.549, "b": 4.559, "c": 7.019, "beta": 90.14}, "sites": [["Y", "1a", 0, 0, 0], ["Y", "1a", 0.2109, 0, 0.5083], ["Y", "1b", 0.4946, 0.5, 0.136], ["Y", "1b", 0.7138, 0.5, 0.6379], ["Pd", "1a", 0.5113, 0, 0.8631], ["Pd", "1a", 0.7025, 0, 0.3581], ["Pd", "1b", 0.0041, 0.5, 0.2792], ["Pt", "1b", 0.2029, 0.5, 0.7787]], "relaxed_in": "r²SCAN", "starting_structure": "a calculated one from the Open Quantum Materials Database"}, "ground_state": {"method": "r²SCAN", "program": "dft", "energy_above_hull_meV_per_atom": 0, "magnetic_order": "none"}, "notes_on_the_results": {"notes": ["The free electrons' plasma energy is 3.69 eV (4.1 along b, 3.8 along c and 3.1 along a). The plasmon is given for light polarised in the direction in which the crystal conducts best. That polarisation's ε₁ first rises through zero at 2.08 eV, but with an ε₂ of 8.8 that is too damped to count as a plasmon. The lowest zero that is sharp, or has little loss, is the plasmon at 11.37 eV.", "For light polarised in the direction in which the crystal conducts best, the ε₂ of the transitions between bands is already over 1 at 0.3 eV, the lowest energy that is looked at, so no onset is given. A clear window, in which it stays under 1 just above the plasmon, is looked for only where the plasmon lies under 5 eV.", "At 633 nm, by axis, ε is −5.4 + 18i at 4° from c, −1.7 + 9.1i along b and 1.5 + 16i nearly perpendicular to the bc plane. Depending on the polarisation, the reflectance runs from 45 to 58%, a contrast of 13 points.", "The absorption of a small sphere of it in water has no strong, clear peak between 0.5 and 5 eV, but rises to 71 μm² per μm³ by 5 eV. The sphere's plasmon needs ε₁ near −3.5 and a small ε₂.", "From 1.80 eV to 3.74 eV, ε₁ is negative for one polarisation and positive for another, and that is the widest of several such stretches. But to count as hyperbolic it has to be larger in size than ε₂ in both, and no such range is 0.05 eV wide. Within that stretch it comes nearest at 3.44 eV, where ε is −1.8 + 8.4i along c and 2.9 + 13i along b."]}, "run_times": {"this_property": ["r²SCAN single point with independent-particle optics (8 atoms, 336 k-points, 168-point k-mesh for the optics, 151 bands, k·p interpolation between the k-points): 3.2 min on 4 vCPUs (AMD EPYC)."]}}